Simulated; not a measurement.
{"formula": "Bi3SnO7", "space_group": "C222_1", "property": "Bader charges", "method": {"name": "r²SCAN, with Bader's analysis of the density", "program": "our DFT code", "known_error": "In our tests on over 100 crystals, our DFT code's and VASP's mean charges of an element differed by 0.01 e in the median, and by about 0.3 e at most, in perchlorates, where our DFT code's match a calculation with all the electrons."}, "notes": ["Sites are numbered by element in the order of the structure's list, and are given only where an element's atoms differ by 0.05 e or more.", "A Bader charge is not an oxidation state: in a salt it's usually smaller, and in an alloy it also counts how the atoms share the space.", "Our own script averages the atoms' charges, and gives any maximum of the density on a bond between two like atoms of a non-metal or metalloid to those atoms.", "The values leave out spin–orbit coupling.", "The remaining notes are on the crystal's structure and ground state.", "The ground state's band edges weren't searched for again with spin–orbit coupling, so its gap with that may be too wide. The ground state's two gaps alone don't show whether spin–orbit coupling has inverted the bands.", "r²SCAN can choose the wrong magnetic order, or give one to a crystal that really has none."], "caution": "The crystal's structure or ground state is in some doubt; see the notes after the results.", "values": {"mean_charges_e": {"Bi": 2.05, "Sn": 2.57, "O": -1.24}, "charges_of_unlike_sites_e": {"Bi1": 1.96, "Bi2": 2.09, "O1": -1.19, "O2": -1.29, "O3": -1.21, "O4": -1.26, "O5": -1.25}, "mean_basin_volumes_Å3": {"Bi": 17.4, "Sn": 10.2, "O": 14.1}}, "structure": {"cell": {"a": 7.804, "b": 10.764, "c": 7.667}, "sites": [["Bi", "4a", 0.0431, 0, 0], ["Bi", "8c", 0.2349, 0.2626, 0.7617], ["Sn", "4a", 0.5036, 0, 0], ["O", "4b", 0, 0.1378, 0.25], ["O", "4b", 0, 0.5693, 0.25], ["O", "4b", 0, 0.8548, 0.25], ["O", "8c", 0.1804, 0.3633, 0.0435], ["O", "8c", 0.2105, 0.3835, 0.4583]], "relaxed_in": "r²SCAN", "starting_structure": "a calculated one from the Alexandria database"}, "ground_state": {"method": "r²SCAN", "program": "our DFT code", "energy_above_hull_meV_per_atom": 67, "magnetic_order": "antiferromagnetic"}, "notes_on_the_results": {"notes": ["The remaining notes are on the crystal's structure and ground state.", "In r²SCAN, a gap as narrow as this crystal's is often half the real one, or less.", "By the formula's charges, its Bi has a partly filled s shell, so in the real crystal those ions may split into two valences, and have no moments. In our tests the lowest forms of BaBiO₃, SrBiO₃ and BiO₂ had two Bi sites and no moments."]}, "run_times": {"this_property": ["Our DFT code, r²SCAN single point with Bader charges (44 atoms, 150 k-points, spin-polarised): 93 s on 16 vCPUs (AMD EPYC)."]}}